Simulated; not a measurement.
{"formula": "Cs2ZnGe3S8", "space_group": "P2_1/c", "property": "a calculation that gave no result", "of": "relaxed structure and ground state", "method": {"name": "r²SCAN", "program": "ABINIT 10.8.3", "in_general": "The crystal is relaxed with density functional theory in ABINIT, a plane-wave PAW code, using r²SCAN, a meta-GGA functional, with spin. DFT starts from a learned potential's guess (PET-MAD or PET-OMat) where that lies near the starting structure, and from the starting structure too where the guess goes far. A few collinear magnetic orders are tried wherever a moment survives, and the relaxation keeps the starting symmetry unless such an order lowers it. All this is at 0 K, for perfectly ordered crystals, without zero-point energy, spin–orbit coupling, a Hubbard U or long-range dispersion forces. ABINIT's PAW files are the JTH set, which was made with PBE."}, "notes": ["Its times may leave out other runs that it had begun."], "structure": {"relaxed_in": null, "starting_structure": "a calculated one from the Open Quantum Materials Database", "before_relaxation": {"space_group": "P2_1/c", "cell": {"a": 7.311, "b": 17.079, "c": 14.728, "beta": 116.02}, "sites": [["Cs", "4e", 0.1329, 0.0613, 0.3893], ["Cs", "4e", 0.2206, 0.6509, 0.4546], ["Zn", "4e", 0.2406, 0.1464, 0.743], ["Ge", "4e", 0.2767, 0.6491, 0.7772], ["Ge", "4e", 0.4628, 0.0204, 0.2021], ["Ge", "4e", 0.4766, 0.6847, 0.2061], ["S", "4e", 0.1095, 0.6475, 0.8701], ["S", "4e", 0.1696, 0.5441, 0.6673], ["S", "4e", 0.1764, 0.7418, 0.175], ["S", "4e", 0.3317, 0.0344, 0.8494], ["S", "4e", 0.3411, 0.2457, 0.3546], ["S", "4e", 0.3617, 0.1408, 0.1315], ["S", "4e", 0.3883, 0.5632, 0.1346], ["S", "4e", 0.3928, 0.149, 0.6312]]}}, "notes_on_the_results": {"notes": ["Our own script stopped ABINIT's run of band energies, because its log had been silent for 30 minutes. But ABINIT logs only the first k-point of such a run, so it was probably still working. That is listed as an error, though the stop was ours."]}, "run_times": {"this_calculation": ["The learned potential PET-MAD, first guess at the structure, which DFT may not use (56 atoms): 15 s on 4 vCPUs (Intel Xeon).", "ABINIT, r²SCAN single point, 3 runs (56 atoms): from 42 min (4 k-points, spin-polarised, light settings) to 60 min (20 k-points) on 16 vCPUs, summing to 2.4 h.", "The learned potential PET-OMat, finite-difference Hessian to precondition DFT's relaxation, 3 runs (56 atoms): 19 to 20 s each on 4 vCPUs, summing to 58 s.", "ABINIT, r²SCAN relaxation, 3 runs (56 atoms): from 56 min (3 k-points, 3 steps) to 3.6 h (3 k-points, 10 steps) on 16 vCPUs, summing to 5.6 h.", "ABINIT, r²SCAN single point with band energies, unfinished, 2 runs (56 atoms): 58 min (8 k-points) and 75 min (20 k-points) on 16 vCPUs (Intel Xeon).", "Together these used 164 vCPU-hours."]}}